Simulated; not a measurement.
{"subject": "A step of wet etching: the In–O bond of In(OH)F(H₂O)–OIn(OH)₂(H₂O), attacked in water by HCl, with 3 further water molecules", "context": "The cluster is a free molecule that stands for one site of In₂O₃, with no lattice to hold it. A metal starts with at most four neighbours here, fewer than it has in many solids, and so may react far more easily than its film. Its levels include its uptake of water, which is taken to be fast, so they aren't like for like with a nonmetal's. It can take up only the case's own few waters, which it shares with any second metal, so it may still have too few. The etchant is met in hydrochloric acid and the SC-2 clean. Clusters and etchants are crossed systematically, so this needn't be a workable etch, and one step's rate isn't a film's etch rate.", "cluster_smiles": "[OH][In]([OH])(<-[OH2])[O:2][In:1]([OH])(<-[OH2])[F]", "etchant_smiles": "[ClH:3]", "numbered_atoms": "1 is the centre, 2 leaves it, and 3 or an atom like it attacks. Protons on N, O, S and halogens are free to move, so the names are of the starting forms.", "total_charge": 0, "method": {"search": "A learned potential (OrbMol-v2), with a correction for the solvent that we fitted to DFT, searched at random for the complexes, intermediates and saddles, with protons passing directly or by way of the other molecules. It kept only paths on which the named etchant breaks the named bond, though a water may bind the centre too, and which leave the cluster's other bonds whole. So an attack by another of the molecules, on another bond or on a capping group may be faster. It also left out structures with a further bridge to a metal, which can be much lower. Most of that search ran on a quicker network that we taught to copy the potential, which then refined the lowest. A second search tried more of the waters on each metal, and other ways of sharing them and their protons, at the minima and saddles of the likelier paths, and a third did so again at those that then seemed to decide the barrier. DFT converged those that seemed clearly lower, and ωB97M-V chose among them. B3LYP-D4 binds each of a metal's ligands about 10 kJ/mol more weakly than ωB97M-V. That, and its liking for H₃O⁺, were then allowed for in choosing those forms, the paths and the side wells. All structures are closed shells, so no path by way of radicals, or of the solid's own electrons and holes, was searched.", "structures_and_vibrations": "B3LYP-D4 in PySCF, in a C-PCM continuum of water with SMD's radii (but at least 2 Å for metals), then converged the lowest candidates, followed each saddle downhill to both its ends by relaxations in short steps, and gave the vibrations, by differences of its forces. Its basis is def2-SVP on H to F, and def2-TZVP on heavier atoms without the main groups' f functions, with diffuse functions on N, chalcogens and halogens. Every structure, vibration and energy here is from DFT or beyond. ", "energies": "Final energies are single points by PySCF, in the def2-TZVPD basis with density fitting, in SMD's continuum of water at 25 °C, with SMD18's radii for Br and I and at least 2 Å for each metal. Elements past Kr have def2's scalar-relativistic core potentials, and there is no other relativity, no spin–orbit coupling and no counterpoise correction. The second continuum is C-PCM, with 1.2 times the van der Waals radii (1.32 Å for H, and at least 2.4 Å for metals) and no surface tensions. The values in a vacuum are on the same structures. There most ions with two or more negative charges don't bind their last electrons, which only the basis holds in. CCSD(T) is a composite estimate of its basis limit in a vacuum, with ωB97M-V's solvation energy added: Hartree–Fock in quadruple zeta, MP2's correlation extrapolated from triple and quadruple zeta (both by PySCF), and Psi4's DLPNO-CCSD(T) less its local MP2 in triple zeta, with its normal cut-offs, but for a tight one on pairs and looser ones on triples. The bases are jun-cc-pV(n+d)Z for H, B to F and Al to Cl, cc-pwCVnZ for the d block, and aug-cc-pwCVnZ less its highest diffuse shell for the heavier p block, with core potentials from Cu on. The d block's outer cores and the heavier p block's d shells are correlated, and other cores are frozen. On 14 small reactions of ours, the local approximation was 0.014 eV (0.6% of their mean size) from canonical CCSD(T) on average, and at most 0.04 eV (3%), and bound every complex a little too weakly.", "charges_and_bond_orders": "Charges, Wiberg's bond orders (both in intrinsic atomic orbitals) and frontier levels are ωB97M-V's in SMD. Atoms are numbered by their lines in that point's own structure, and angles are in degrees.", "free_energies": "A free energy adds to each method's energy the zero-point and thermal terms of a rigid rotor and harmonic oscillator, with Grimme's free-rotor entropy for soft modes, at 1 mol/L. Each state is the lowest arrangement that was found for it, with no symmetry number or entropy of conformers, so values are for one bond. Changes of conformer and of hydrogen bonds, the moves of protons away from an intermediate's centre or within the reactants' and products' complexes, and a metal's uptake of water are all taken to be fast.", "barriers_and_rates": "The barrier is the largest rise in free energy along the path, from the separate reactants, their complex, or any intermediate that is reached before that rise's top. B3LYP-D4, with estimated thermal terms, judges which minima off the path are so reached. But where such a minimum seemed deep enough to raise the barrier, and its way in lay within about 30 kJ/mol of that top, ωB97M-V at 25 °C settles it for all methods. Every method's barrier is along the path that is lowest by ωB97M-V, which needn't be its own lowest. Rates are Eyring's, with no tunnelling or recrossing. The continuum is that of pure water at 25 °C at every temperature, which is a rough stand-in for a hot or concentrated bath, and its own entropy is counted in the energy. Bringing molecules together costs a gas's entropy here, so a barrier from the separate reactants probably grows too fast with temperature, by roughly 15 kJ/mol in 100 K, and these rates give no reliable activation energy."}, "known_errors": "These calculations missed their check against measurements, in every method. On 31 measured rates of molecules in water, ωB97M-V's barriers are 13 kJ/mol (17%) off on average, which is over a hundredfold in rate. It orders 49 of 53 clearly different pairs of molecules' rates rightly, but its differences are about as far off as the measured ones are large. Against 19 etch rates of Si, Ge and their compounds, each taken as one site's barrier, it's 27 kJ/mol (30%) off, and orders only 16 of 21 clear pairs rightly, so it doesn't predict selectivities. Its 22 activation energies are 30 kJ/mol (51%) too low on average. No molecule tested an oxidation, fluoride's attack on Si, or any bond of Si or Ge but Si–O, and nothing tested HfO₂, ZrO₂, a low-k film or any III–V compound but AlN. For metals, ωB97M-V's barriers are 15 kJ/mol (29%) too low on average for eight exchanges on dissolved Al and Ga. Against nine etch rates of metals' oxides they are 44 (54%) too low, and order only 8 of 14 clear pairs rightly. In our own tests, three new searches in place of the one, with an earlier and less thorough way of following them up, moved 102 barriers by 4 kJ/mol (6%) on average, 13 of them by over 10, and by at most 26. Converging and vibrating the structures again in a triple-zeta basis on every atom moved 21 smaller cases' barriers by 1.2 kJ/mol (1.4%) on average, and by at most 4. The forces leave out the grid's response. Adding it, on a finer grid, moved 34 structures' free energies by 0.3 kJ/mol on average (0.4% of a typical barrier), and by at most 3.", "separate_reactants": {"about": "The zero of every level is the cluster alone at 1 mol/L, and the etchant together with its waters at 1 mol/L, each in the continuum. That leaves out the coming together of Cl⁻ and H₃O⁺ from a dilute bath, whose free energy is +22 kJ/mol by ωB97M-V at 1 mol/L, from three waters round each. The cluster's form has OH(In) and OH(In)(In) in place of the named form's O(In)(In) and OH₂(In), since none was found that is clearly lower by ωB97M-V. Its metal has taken up no more water there, so the other levels include any that it then binds.", "cluster": {"centre": "In6", "centre's_charge": 1.7, "centre's_neighbours": [{"atoms": "In6–O5", "group": "OH(In), which leaves", "length_ang": 2.131, "bond_order": 0.41, "charge": -0.91, "hydrogen_bonds_accepted": 0}, {"atoms": "In6–O7", "group": "OH", "length_ang": 2.029, "bond_order": 0.66, "charge": -0.97, "hydrogen_bonds_accepted": 0, "angle_from_the_leaving_atom": 116}, {"atoms": "In6–O8", "group": "OH", "length_ang": 2.073, "bond_order": 0.52, "charge": -0.91, "hydrogen_bonds_accepted": 1, "angle_from_the_leaving_atom": 98}, {"atoms": "In6–F9", "group": "F", "length_ang": 2.057, "bond_order": 0.43, "charge": -0.69, "hydrogen_bonds_accepted": 1, "angle_from_the_leaving_atom": 95}], "highest_filled_eV": -10.816, "lowest_empty_eV": -0.201, "imaginary_modes_counted_as_real_per_cm": ["39i"]}, "etchant_with_its_waters": {"molecules": "Cl⁻ + H₃O⁺ + 2 H₂O", "highest_filled_eV": -9.665}}, "mechanism": "binding first: the metal takes a new group, beside its waters or in place of one, and the bond breaks afterwards", "lowest_path_found": [{"point": "the reactants' complex", "molecules": "In₂H₁₄O₉F⁺ + Cl⁻", "free_energy_at_25_C_kJ_per_mol": {"ωB97M-V": -111.1, "PBE0-D3(BJ)": -92.5, "r²SCAN-D4": -110.5, "LC-ωPBE-D3(BJ)": -102.6, "ωB97M-V in C-PCM": -138.1}, "energy_without_thermal_terms_by_ωB97M-V_kJ_per_mol": -180.7, "centre": "In6", "centre's_charge": 1.62, "centre's_neighbours": [{"atoms": "In6–O5", "group": "OH(In), which leaves", "length_ang": 2.171, "bond_order": 0.36, "charge": -0.9, "hydrogen_bonds_accepted": 0}, {"atoms": "In6–O7", "group": "OH", "length_ang": 2.105, "bond_order": 0.48, "charge": -0.92, "hydrogen_bonds_accepted": 1, "angle_from_the_leaving_atom": 90}, {"atoms": "In6–O8", "group": "OH₂", "length_ang": 2.283, "bond_order": 0.27, "charge": -0.72, "hydrogen_bonds_accepted": 0, "angle_from_the_leaving_atom": 83}, {"atoms": "In6–F9", "group": "F", "length_ang": 2.061, "bond_order": 0.45, "charge": -0.72, "hydrogen_bonds_accepted": 0, "angle_from_the_leaving_atom": 170}, {"atoms": "In6–O11", "group": "OH₂", "length_ang": 2.295, "bond_order": 0.26, "charge": -0.71, "hydrogen_bonds_accepted": 0, "angle_from_the_leaving_atom": 87}, {"atoms": "In6–O12", "group": "OH₂", "length_ang": 2.249, "bond_order": 0.3, "charge": -0.75, "hydrogen_bonds_accepted": 0, "angle_from_the_leaving_atom": 91}]}, {"point": "saddle 1", "what": "Between the two ends of its descents, In6–Cl10 forms.", "unstable_mode_per_cm": "66i", "that_mode_mostly_changes": ["In6–Cl10"], "free_energy_at_25_C_kJ_per_mol": {"ωB97M-V": -87.2, "PBE0-D3(BJ)": -62.1, "r²SCAN-D4": -85.1, "LC-ωPBE-D3(BJ)": -74.7, "ωB97M-V in C-PCM": -119.7}, "energy_without_thermal_terms_by_ωB97M-V_kJ_per_mol": -154.6, "centre": "In6", "centre's_charge": 1.56, "centre's_neighbours": [{"atoms": "In6–O5", "group": "OH(In), which leaves", "length_ang": 2.175, "bond_order": 0.36, "charge": -0.9, "hydrogen_bonds_accepted": 0}, {"atoms": "In6–O7", "group": "OH", "length_ang": 2.094, "bond_order": 0.48, "charge": -0.93, "hydrogen_bonds_accepted": 1, "angle_from_the_leaving_atom": 102}, {"atoms": "In6–O8", "group": "OH", "length_ang": 2.108, "bond_order": 0.47, "charge": -0.94, "hydrogen_bonds_accepted": 1, "angle_from_the_leaving_atom": 87}, {"atoms": "In6–F9", "group": "F", "length_ang": 2.045, "bond_order": 0.46, "charge": -0.71, "hydrogen_bonds_accepted": 0, "angle_from_the_leaving_atom": 93}, {"atoms": "In6–Cl10", "group": "Cl", "length_ang": 3.212, "bond_order": 0.21, "charge": -0.72, "hydrogen_bonds_accepted": 2, "angle_from_the_leaving_atom": 71}, {"atoms": "In6–O11", "group": "OH₂", "length_ang": 2.346, "bond_order": 0.24, "charge": -0.71, "hydrogen_bonds_accepted": 0, "angle_from_the_leaving_atom": 173}]}, {"point": "intermediate 1", "what": "an intermediate with the bond whole, and a new group other than water on the metal", "molecules": "In₂H₁₂O₈ClF + H₂O", "free_energy_at_25_C_kJ_per_mol": {"ωB97M-V": -133.1, "PBE0-D3(BJ)": -114.4, "r²SCAN-D4": -133.7, "LC-ωPBE-D3(BJ)": -124.5, "ωB97M-V in C-PCM": -166.5}, "energy_without_thermal_terms_by_ωB97M-V_kJ_per_mol": -197.8, "centre": "In6", "centre's_charge": 1.47, "centre's_neighbours": [{"atoms": "In6–O5", "group": "OH(In), which leaves", "length_ang": 2.193, "bond_order": 0.34, "charge": -0.91, "hydrogen_bonds_accepted": 0}, {"atoms": "In6–O7", "group": "OH", "length_ang": 2.119, "bond_order": 0.45, "charge": -0.92, "hydrogen_bonds_accepted": 1, "angle_from_the_leaving_atom": 86}, {"atoms": "In6–O8", "group": "OH₂", "length_ang": 2.26, "bond_order": 0.29, "charge": -0.75, "hydrogen_bonds_accepted": 0, "angle_from_the_leaving_atom": 95}, {"atoms": "In6–F9", "group": "F", "length_ang": 2.113, "bond_order": 0.36, "charge": -0.68, "hydrogen_bonds_accepted": 1, "angle_from_the_leaving_atom": 83}, {"atoms": "In6–Cl10", "group": "Cl", "length_ang": 2.477, "bond_order": 0.65, "charge": -0.57, "hydrogen_bonds_accepted": 0, "angle_from_the_leaving_atom": 171}, {"atoms": "In6–O12", "group": "OH₂", "length_ang": 2.331, "bond_order": 0.24, "charge": -0.72, "hydrogen_bonds_accepted": 0, "angle_from_the_leaving_atom": 83}]}, {"point": "saddle 2", "what": "Between the two ends of its descents, In6–O5 breaks.", "unstable_mode_per_cm": "95i", "that_mode_mostly_changes": ["O5–In6"], "free_energy_at_25_C_kJ_per_mol": {"ωB97M-V": -93.3, "PBE0-D3(BJ)": -82.0, "r²SCAN-D4": -98.8, "LC-ωPBE-D3(BJ)": -87.9, "ωB97M-V in C-PCM": -122.4}, "energy_without_thermal_terms_by_ωB97M-V_kJ_per_mol": -161.4, "centre": "In6", "centre's_charge": 1.49, "centre's_neighbours": [{"atoms": "In6–O5", "group": "OH(In), which leaves", "length_ang": 3.001, "bond_order": 0.07, "charge": -0.91, "hydrogen_bonds_accepted": 1}, {"atoms": "In6–O7", "group": "OH", "length_ang": 2.091, "bond_order": 0.49, "charge": -0.91, "hydrogen_bonds_accepted": 1, "angle_from_the_leaving_atom": 85}, {"atoms": "In6–O8", "group": "OH₂", "length_ang": 2.21, "bond_order": 0.33, "charge": -0.76, "hydrogen_bonds_accepted": 0, "angle_from_the_leaving_atom": 92}, {"atoms": "In6–F9", "group": "F", "length_ang": 2.079, "bond_order": 0.4, "charge": -0.67, "hydrogen_bonds_accepted": 1, "angle_from_the_leaving_atom": 72}, {"atoms": "In6–Cl10", "group": "Cl", "length_ang": 2.425, "bond_order": 0.72, "charge": -0.53, "hydrogen_bonds_accepted": 0, "angle_from_the_leaving_atom": 160}, {"atoms": "In6–O12", "group": "OH₂", "length_ang": 2.248, "bond_order": 0.29, "charge": -0.75, "hydrogen_bonds_accepted": 0, "angle_from_the_leaving_atom": 55}]}, {"point": "the products' complex", "molecules": "InH₇O₄ClF + InH₇O₅", "free_energy_at_25_C_kJ_per_mol": {"ωB97M-V": -103.1, "PBE0-D3(BJ)": -85.9, "r²SCAN-D4": -103.8, "LC-ωPBE-D3(BJ)": -97.4, "ωB97M-V in C-PCM": -142.3}, "energy_without_thermal_terms_by_ωB97M-V_kJ_per_mol": -157.8, "centre": "In6", "centre's_charge": 1.48, "centre's_neighbours": [{"atoms": "In6–O5", "group": "OH₂(In), which leaves", "length_ang": 3.975, "bond_order": 0, "charge": -0.77, "hydrogen_bonds_accepted": 0}, {"atoms": "In6–O7", "group": "OH₂", "length_ang": 2.241, "bond_order": 0.29, "charge": -0.76, "hydrogen_bonds_accepted": 0}, {"atoms": "In6–O8", "group": "OH₂", "length_ang": 2.238, "bond_order": 0.3, "charge": -0.76, "hydrogen_bonds_accepted": 0}, {"atoms": "In6–F9", "group": "F", "length_ang": 2.069, "bond_order": 0.42, "charge": -0.73, "hydrogen_bonds_accepted": 0}, {"atoms": "In6–Cl10", "group": "Cl", "length_ang": 2.494, "bond_order": 0.62, "charge": -0.59, "hydrogen_bonds_accepted": 0}, {"atoms": "In6–O11", "group": "OH₂", "length_ang": 2.335, "bond_order": 0.23, "charge": -0.72, "hydrogen_bonds_accepted": 0}, {"atoms": "In6–O12", "group": "OH", "length_ang": 2.111, "bond_order": 0.45, "charge": -0.92, "hydrogen_bonds_accepted": 1}]}], "barrier": {"at_25_C_kJ_per_mol": {"ωB97M-V": 39.8, "PBE0-D3(BJ)": 32.4, "r²SCAN-D4": 34.9, "LC-ωPBE-D3(BJ)": 36.6, "ωB97M-V in C-PCM": 44.1}, "range_over_the_methods_kJ_per_mol": 11.7, "that_range_as_percent_of_ωB97M-V's_barrier": 29, "by_ωB97M-V_it_runs": "from intermediate 1 to saddle 2", "its_parts_by_ωB97M-V_kJ_per_mol": {"energy_in_a_vacuum": 22.5, "the_continuum": 14.0, "zero_point_energy": 0.1, "thermal_enthalpy": -3.9, "minus_T_times_entropy": 7.2}, "the_same_rise_by_the_structures'_B3LYP-D4_kJ_per_mol": 34.5}, "rates": [{"celsius": 25, "barrier_by_ωB97M-V_kJ_per_mol": 39.8, "log10_of_the_rate_per_second_with_1_mol_per_L_of_etchant_with_its_parts_together": {"ωB97M-V": 5.8, "PBE0-D3(BJ)": 7.1, "r²SCAN-D4": 6.7, "LC-ωPBE-D3(BJ)": 6.4, "ωB97M-V in C-PCM": 5.1}}, {"celsius": 80, "barrier_by_ωB97M-V_kJ_per_mol": 41.1, "log10_of_the_rate_per_second_with_1_mol_per_L_of_etchant_with_its_parts_together": {"ωB97M-V": 6.8, "PBE0-D3(BJ)": 7.9, "r²SCAN-D4": 7.5, "LC-ωPBE-D3(BJ)": 7.3, "ωB97M-V in C-PCM": 6.2}}], "net_reaction": {"about": "That bond's reaction with the neutral reagent, between separate molecules in the continuum with no explicit water, each at 1 mol/L but for water, which is pure. The form of [OH][In]([OH])(<-[OH2])[O][In]([OH])(<-[OH2])[F] that is used has OH(In) and OH(In)(In) in place of the named form's O(In)(In) and OH₂(In), since none was found that is clearly lower by ωB97M-V. Against eight measured equilibria, ωB97M-V's net reactions are 28 kJ/mol (109%) too favourable for the four in which HF replaces a borate's OH, and 6 (47%) off on average for the rest.", "smiles": "Cl + [OH][In]([OH])(<-[OH2])[O][In]([OH])(<-[OH2])[F] >> [OH][In](<-[OH2])([F])[Cl] + [OH][In]([OH])([OH])<-[OH2]", "free_energy_at_25_C_kJ_per_mol": {"ωB97M-V": -49.9, "PBE0-D3(BJ)": -49.9, "r²SCAN-D4": -43.6, "LC-ωPBE-D3(BJ)": -46.8, "CCSD(T)": -50.2, "ωB97M-V in C-PCM": -44.5}, "energy_without_thermal_terms_by_ωB97M-V_kJ_per_mol": -30.1}, "other_saddles_or_held_points": {"about": "These are the structures' own B3LYP-D4 energies, with no thermal terms, above the reactants' complex. None is on the paths above.", "list": [{"between": ["the products' complex", "an intermediate with the bond whole, and a new group other than water on the metal"], "is_a_saddle": true, "energy_kJ_per_mol": 31.5, "changing_bonds_ang": ["O–In 3.20"]}, {"between": ["intermediate 1", "an intermediate with the bond whole, and a new group other than water on the metal"], "is_a_saddle": true, "energy_kJ_per_mol": 34.0, "changing_bonds_ang": ["O–H 1.23", "O–H 1.20", "O–H 1.07", "O–H 1.42"]}]}, "starts_in_the_search": 11880, "series": ["M(OH)F(H₂O)–OM(OH)₂(H₂O), in which what changes is the element M", "In(OH)F(H₂O)–OIn(OH)₂(H₂O) with each etchant"], "structures_ang": {"the separate cluster": ["O 1.362 -1.189 -1.980", "In 1.583 -0.942 0.025", "O 3.038 -1.439 1.338", "O -0.219 -1.883 0.859", "O 0.842 1.060 0.247", "In -1.129 1.409 -0.484", "O -1.725 3.348 -0.509", "O -2.070 -0.163 0.486", "F -0.717 0.744 -2.386", "H 0.657 -0.564 -2.248", "H 3.899 -1.431 0.889", "H -0.157 -2.095 1.805", "H -1.025 -1.245 0.742", "H -2.484 3.456 0.086", "H -2.840 -0.479 -0.012", "H 0.984 1.413 1.141"], "the reactants' complex": ["O -3.393 -0.113 -2.032", "In -1.442 0.082 -1.451", "O -1.706 2.216 -0.807", "O 0.227 0.720 -2.515", "O -0.838 -0.285 0.561", "In 0.986 0.639 1.291", "O 0.199 2.539 0.840", "O 1.543 -1.512 1.820", "F 2.741 1.230 2.197", "Cl 1.937 -2.876 -0.928", "O 0.040 0.598 3.382", "O 2.011 0.290 -0.680", "O -0.899 -2.109 -1.926", "H -3.536 -0.999 -2.399", "H -2.540 2.373 -0.339", "H 0.413 0.110 -3.246", "H 2.166 -0.677 -0.796", "H -0.944 2.419 -0.131", "H 1.696 -2.052 0.999", "H 2.363 -1.577 2.336", "H 0.885 3.139 0.512", "H -0.849 0.204 3.376", "H -0.074 1.486 3.763", "H -0.837 -1.237 0.746", "H 1.367 0.514 -1.441", "H 0.001 -2.369 -1.590", "H -1.517 -2.753 -1.540"], "saddle 1": ["O -2.676 -0.467 -2.440", "In -1.499 -0.312 -0.759", "O -1.396 1.924 -0.573", "O 0.323 -0.230 -2.053", "O -0.558 -0.185 1.149", "In 1.511 0.478 1.249", "O 2.326 -0.346 -0.495", "O 0.800 2.376 0.673", "F 1.548 0.368 3.291", "Cl 1.425 -2.730 1.388", "O 3.699 1.236 1.622", "O -1.000 -2.546 -0.590", "O -3.419 -0.512 0.517", "H -3.612 -0.451 -2.192", "H -0.502 2.182 -0.122", "H 1.183 -0.268 -1.475", "H -0.196 -2.686 -0.020", "H 0.372 0.594 -2.564", "H 1.471 2.878 0.187", "H -1.423 2.382 -1.428", "H 2.392 -1.297 -0.292", "H 4.120 1.578 0.816", "H 3.764 1.955 2.273", "H -0.591 -1.042 1.605", "H -0.800 -2.967 -1.443", "H -4.023 -1.214 0.222", "H -3.237 -0.698 1.454"], "intermediate 1": ["O -1.392 -3.573 -0.405", "In -0.725 -1.653 -0.660", "O 1.418 -2.341 -0.730", "O -0.468 -0.548 -2.407", "O -0.131 -0.395 0.943", "In 1.336 1.203 0.623", "O 2.699 -0.358 0.181", "O 0.840 1.493 -1.563", "F -0.295 2.463 1.088", "Cl 2.971 3.064 0.639", "O -2.805 -0.717 -0.495", "O 1.656 0.987 2.921", "O -2.466 1.892 -0.269", "H -2.359 -3.574 -0.340", "H 2.004 -1.559 -0.369", "H 0.083 -1.035 -3.039", "H 2.589 0.927 3.187", "H 1.591 -3.106 -0.159", "H 0.312 0.701 -1.951", "H 0.302 2.285 -1.724", "H 3.405 -0.050 -0.406", "H -3.302 -1.041 0.274", "H 1.242 0.173 3.257", "H -0.915 -0.011 1.364", "H -2.719 0.279 -0.372", "H -3.204 2.368 0.141", "H -1.664 2.126 0.270"], "saddle 2": ["O 1.873 -1.828 -0.779", "In -0.359 -1.707 -0.452", "O -0.621 -0.434 -2.101", "O -0.579 -3.740 -0.664", "O 0.164 -0.786 1.345", "In 1.281 1.828 0.384", "O 2.545 0.636 -0.780", "O -0.169 1.907 -1.282", "F -0.335 2.251 1.621", "Cl 2.347 4.006 0.447", "O -2.684 1.138 1.169", "O 2.058 0.684 2.156", "O -2.542 -1.275 0.089", "H 2.122 -2.231 -1.625", "H 0.042 -0.627 -2.782", "H -1.513 -3.976 -0.562", "H 2.952 0.333 2.005", "H 2.196 -0.849 -0.813", "H -0.376 0.947 -1.649", "H -1.022 2.296 -1.028", "H 2.536 0.953 -1.696", "H -3.152 1.134 2.018", "H 1.408 -0.083 1.993", "H -0.625 -0.487 1.821", "H -1.800 1.548 1.358", "H -3.127 -1.280 -0.685", "H -2.621 -0.357 0.493"], "the products' complex": ["O 0.992 -1.883 -0.246", "In -1.076 -1.957 -0.494", "O -1.883 -0.227 -1.333", "O -2.232 -3.627 -0.181", "O -1.291 -1.089 1.555", "In 0.893 2.116 0.684", "O 1.699 0.537 -0.686", "O -1.053 1.987 -0.414", "F 1.630 3.418 -0.745", "Cl 0.033 3.921 2.175", "O 3.066 2.209 1.533", "O 0.561 0.545 2.053", "O -0.698 -2.861 -2.631", "H 1.433 -2.470 -0.878", "H -1.820 -0.251 -2.300", "H -2.595 -3.595 0.717", "H 0.424 0.910 2.940", "H 1.518 0.715 -1.622", "H -1.368 1.073 -0.789", "H -1.800 2.347 0.089", "H 1.422 -0.439 -0.516", "H 3.468 3.093 1.513", "H -0.545 -0.388 1.769", "H -2.140 -0.635 1.680", "H 3.123 1.919 2.459", "H -1.513 -3.121 -3.093", "H -0.247 -2.249 -3.236"]}, "run_times": ["search by a learned potential (OrbMol-v2) plus a model of solvation (27 atoms): 998 s on 32 vCPUs (AMD EPYC).", "convergence of saddles, with the descents to their ends, by B3LYP-D4 in C-PCM water, in PySCF, 6 runs (27 atoms): 705 to 1,319 s each on 16 vCPUs (AMD EPYC, Intel Xeon).", "relaxation of the lowest candidates by B3LYP-D4 in C-PCM water, in PySCF, 6 runs (27 atoms): 275 to 683 s each on 16 vCPUs (AMD EPYC, Intel Xeon).", "search by a learned potential (OrbMol-v2) plus a model of solvation, 8 runs (11 to 27 atoms): 52 to 1,257 s each on 16 vCPUs (AMD EPYC, Intel Xeon).", "vibrations by B3LYP-D4 in C-PCM water, in PySCF, 5 runs (27 atoms): 761 to 1,328 s each on 32 vCPUs (AMD EPYC, Intel Xeon).", "def2-TZVPD single points in PySCF, in four functionals in SMD water, and in ωB97M-V also in C-PCM and a vacuum, 12 runs (27 atoms): 643 to 1,257 s each on 8 vCPUs (AMD EPYC, Intel Xeon).", "relaxation of the lowest candidates by B3LYP-D4 in C-PCM water, in PySCF, 2 runs (16 atoms): 191 to 359 s each on 8 vCPUs (AMD EPYC).", "vibrations by B3LYP-D4 in C-PCM water, in PySCF, 2 runs (16 atoms): 294 to 314 s each on 16 vCPUs (AMD EPYC).", "def2-TZVPD single points in PySCF, in four functionals in SMD water, and in ωB97M-V also in C-PCM and a vacuum, 6 runs (2 to 16 atoms): 9 to 445 s each on 4 vCPUs (AMD EPYC).", "relaxation of the lowest candidates by B3LYP-D4 in C-PCM water, in PySCF, 4 runs (2 to 11 atoms): 16 to 324 s each on 4 vCPUs (AMD EPYC, Intel Xeon).", "vibrations by B3LYP-D4 in C-PCM water, in PySCF, 4 runs (2 to 11 atoms): 7 to 196 s each on 4 vCPUs (AMD EPYC).", "search by a learned potential (OrbMol-v2) plus a model of solvation, 3 runs (2 to 10 atoms): 9 to 211 s each on 4 vCPUs (AMD EPYC)."]}